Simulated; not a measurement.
{"formula": "RbBi2", "space_group": "Fd-3m", "property": "sound speeds, the Debye temperature, and rough estimates of the thermal conductivity", "method": {"name": "Christoffel's equation for sound, starting from the crystal as relaxed in BEEF-vdW", "program": "VASP 6.6.1", "run_in": "BEEF-vdW", "by_quantity": ["Debye temperature, longitudinal speed of sound, transverse speed of sound: BEEF-vdW, from the elastic constants"], "in_general": "The elastic constants, from strained cells in the ground state's own method, give the speeds and the Debye temperature. Cahill's model gives the conductivity of a glass, and Slack's formula a rough one for the crystal, with no scattering calculated and the anharmonicity guessed from Poisson's ratio. In our test on 51 measured crystals, with r²SCAN's elastic constants, Slack's was typically off by a factor of 2.6, either way. The ground state's own program gives the stresses. Our own scripts fit the elastic constants to them, and apply the published formulas."}, "structure": {"origin_choice": 2, "cell": {"a": 9.809}, "sites": [["Rb", "8a", 0.125, 0.125, 0.125], ["Bi", "16d", 0.5, 0.5, 0.5]], "relaxed_in": "BEEF-vdW", "starting_structure": "a calculated one from the Materials Project"}, "values": {"longitudinal_sound_speed_of_a_polycrystal_in_km/s": 2.33, "shear_sound_speed_of_a_polycrystal_in_km/s": 1.12, "Debye_mean_of_the_sound_speeds_in_km/s": 1.26, "highest_sound_speed_in_any_direction_in_km/s": 2.34, "lowest_sound_speed_in_any_direction_in_km/s": 1.11, "acoustic_impedance_of_a_polycrystal_in_MRayl": 16.5, "Debye_temperature_from_the_elastic_constants_in_K": 110, "least_lattice_thermal_conductivity_at_300_K_by_Cahill's_model_in_W/(m_K)": 0.22, "lattice_thermal_conductivity_at_300_K_by_Slack's_formula_in_W/(m_K)": null}, "notes_on_the_results": {"notes": ["Sound, from the elastic constants by VASP's BEEF-vdW: in a polycrystal 2.33 km/s lengthwise and 1.12 in shear, from a bulk modulus of 26.7 GPa, a shear modulus of 8.9 GPa and a density of 7.09 g/cm³. Its acoustic impedance is 16.5 MRayl.", "The three waves' speeds in km/s are 2.34, 1.11 and 1.11 along a. Over all directions they range from 1.11 to 2.34.", "Debye temperature: 110 K, from a mean speed of 1.26 km/s, which is over the single crystal's directions and weights the slowest waves most.", "Cahill's model gives 0.22 W/(m K) at 300 K for the conductivity that its lattice would have as a glass, which is roughly the least that it could have.", "In BEEF-vdW it is a metal, whose electrons carry and scatter heat, so Slack's estimate is left out."]}, "run_times": {"this_calculation": ["The learned potential PET-OMat, finite-difference Hessian to precondition DFT's relaxation, 2 runs (6 atoms): 9 s each on 4 vCPUs (AMD EPYC).", "VASP, BEEF-vdW relaxation in a fixed cell for the elastic constants, 2 runs (6 atoms, 10×10×10 k-mesh): 17 min (2 steps) and 25 min (3 steps) on 16 vCPUs (AMD EPYC).", "Together these used 11 vCPU-hours."]}}